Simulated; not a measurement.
{"subject": "A step of wet etching: the Si–C bond of SiF₃–CH₂NH₂, attacked in water by H₃O⁺ (hydrolysis), with 3 further water molecules", "context": "The cluster is a free molecule that stands for one site of a low-k film, as made or after a plasma, with no lattice to hold it. The etchant is met in acid baths. Clusters and etchants are crossed systematically, so this needn't be a workable etch, and one step's rate isn't a film's etch rate.", "cluster_smiles": "N[CH2:2][Si:1](F)(F)F", "etchant_smiles": "[OH3+:3]", "numbered_atoms": "1 is the centre, 2 leaves it, and 3 or an atom like it attacks. Protons on N, O, S and halogens are free to move, so the names are of the starting forms.", "total_charge": 1, "method": {"search": "A learned potential (OrbMol-v2), with a correction for the solvent that we fitted to DFT, searched at random for the complexes, intermediates and saddles, with protons passing directly or by way of the other molecules. It kept only paths on which the named etchant breaks the named bond, though a water may bind the centre too, and which leave the cluster's other bonds whole. So an attack by another of the molecules, on another bond or on a capping group may be faster. Most of that search ran on a quicker network that we taught to copy the potential, which then refined the lowest. All structures are closed shells, so no path by way of radicals, or of the solid's own electrons and holes, was searched.", "structures_and_vibrations": "B3LYP-D4 in PySCF, in a C-PCM continuum of water with SMD's radii (but at least 2 Å for metals), then converged the lowest candidates, followed each saddle downhill to both its ends by relaxations in short steps, and gave the vibrations, by differences of its forces. Its basis is def2-SVP on H to F, and def2-TZVP on heavier atoms without the main groups' f functions, with diffuse functions on N, chalcogens and halogens. Every structure, vibration and energy here is from DFT or beyond. ", "energies": "Final energies are single points by PySCF, in the def2-TZVPD basis with density fitting, in SMD's continuum of water at 25 °C, with SMD18's radii for Br and I and at least 2 Å for each metal. Elements past Kr have def2's scalar-relativistic core potentials, and there is no other relativity, no spin–orbit coupling and no counterpoise correction. The second continuum is C-PCM, with 1.2 times the van der Waals radii (1.32 Å for H, and at least 2.4 Å for metals) and no surface tensions. The values in a vacuum are on the same structures. There most ions with two or more negative charges don't bind their last electrons, which only the basis holds in. CCSD(T) is a composite estimate of its basis limit in a vacuum, with ωB97M-V's solvation energy added: Hartree–Fock in quadruple zeta, MP2's correlation extrapolated from triple and quadruple zeta (both by PySCF), and Psi4's DLPNO-CCSD(T) less its local MP2 in triple zeta, with its normal cut-offs, but for a tight one on pairs and looser ones on triples. The bases are jun-cc-pV(n+d)Z for H, B to F and Al to Cl, cc-pwCVnZ for the d block, and aug-cc-pwCVnZ less its highest diffuse shell for the heavier p block, with core potentials from Cu on. The d block's outer cores and the heavier p block's d shells are correlated, and other cores are frozen. On 14 small reactions of ours, the local approximation was 0.014 eV (0.6% of their mean size) from canonical CCSD(T) on average, and at most 0.04 eV (3%), and bound every complex a little too weakly. ωB97M-V was repeated in def2-QZVPPD, as a check of the basis. Psi4 repeated ωB97M-V as a second code, with PCMSolver's IEF-PCM on the same spheres, in the median of five tilings. It began from PySCF's orbitals in a small basis, and took from PySCF SMD's surface tensions and any core potentials' integrals.", "charges_and_bond_orders": "Charges, Wiberg's bond orders (both in intrinsic atomic orbitals) and frontier levels are ωB97M-V's in SMD. Atoms are numbered by their lines in that point's own structure, and angles are in degrees.", "free_energies": "A free energy adds to each method's energy the zero-point and thermal terms of a rigid rotor and harmonic oscillator, with Grimme's free-rotor entropy for soft modes, at 1 mol/L. Each state is the lowest arrangement that was found for it, with no symmetry number or entropy of conformers, so values are for one bond. Changes of conformer and of hydrogen bonds, the moves of protons away from an intermediate's centre or within the reactants' and products' complexes, and a metal's uptake of water are all taken to be fast.", "barriers_and_rates": "The barrier is the largest rise in free energy along the path, from the separate reactants, their complex, or any intermediate that is reached before that rise's top. B3LYP-D4, with estimated thermal terms, judges which minima off the path are so reached. But where such a minimum seemed deep enough to raise the barrier, and its way in lay within about 30 kJ/mol of that top, ωB97M-V at 25 °C settles it for all methods. Every method's barrier is along the path that is lowest by ωB97M-V, which needn't be its own lowest. Rates are Eyring's, with no tunnelling or recrossing. The continuum is that of pure water at 25 °C at every temperature, which is a rough stand-in for a hot or concentrated bath, and its own entropy is counted in the energy. Bringing molecules together costs a gas's entropy here, so a barrier from the separate reactants probably grows too fast with temperature, by roughly 15 kJ/mol in 100 K, and these rates give no reliable activation energy."}, "known_errors": "These calculations missed their check against measurements, in every method. On 31 measured rates of molecules in water, ωB97M-V's barriers are 13 kJ/mol (17%) off on average, which is over a hundredfold in rate. It orders 49 of 53 clearly different pairs of molecules' rates rightly, but its differences are about as far off as the measured ones are large. Against 19 etch rates of Si, Ge and their compounds, each taken as one site's barrier, it's 27 kJ/mol (30%) off, and orders only 16 of 21 clear pairs rightly, so it doesn't predict selectivities. Its 22 activation energies are 30 kJ/mol (51%) too low on average. No molecule tested an oxidation, fluoride's attack on Si, or any bond of Si or Ge but Si–O, and nothing tested HfO₂, ZrO₂, a low-k film or any III–V compound but AlN. Water's own path also runs in such a bath, so a barrier above water's doesn't mean that this etchant slows the step. In our own tests, three new searches in place of the one, with an earlier and less thorough way of following them up, moved 102 barriers by 4 kJ/mol (6%) on average, 13 of them by over 10, and by at most 26. Converging and vibrating the structures again in a triple-zeta basis on every atom moved 21 smaller cases' barriers by 1.2 kJ/mol (1.4%) on average, and by at most 4. The forces leave out the grid's response. Adding it, on a finer grid, moved 34 structures' free energies by 0.3 kJ/mol on average (0.4% of a typical barrier), and by at most 3.", "separate_reactants": {"about": "The zero of every level is the cluster alone at 1 mol/L, and the etchant together with its waters at 1 mol/L, each in the continuum.", "cluster": {"centre": "Si3", "centre's_charge": 2.04, "centre's_neighbours": [{"atoms": "Si3–C2", "group": "CH₂(N), which leaves", "length_ang": 1.837, "bond_order": 0.82, "charge": -0.6}, {"atoms": "Si3–F4", "group": "F", "length_ang": 1.597, "bond_order": 0.66, "charge": -0.57, "hydrogen_bonds_accepted": 0, "angle_from_the_leaving_atom": 113}, {"atoms": "Si3–F5", "group": "F", "length_ang": 1.597, "bond_order": 0.66, "charge": -0.57, "hydrogen_bonds_accepted": 0, "angle_from_the_leaving_atom": 113}, {"atoms": "Si3–F6", "group": "F", "length_ang": 1.598, "bond_order": 0.66, "charge": -0.57, "hydrogen_bonds_accepted": 0, "angle_from_the_leaving_atom": 113}], "highest_filled_eV": -9.633, "lowest_empty_eV": 0.89}, "etchant_with_its_waters": {"molecules": "H₃O⁺ + 3 H₂O", "highest_filled_eV": -12.24, "imaginary_modes_counted_as_real_per_cm": ["30i"]}}, "mechanism": "associative: the centre takes a new group, and the bond breaks afterwards", "lowest_path_found": [{"point": "the reactants' complex", "molecules": "SiCH₅NF₃⁺ + 4 H₂O", "free_energy_at_25_C_kJ_per_mol": {"ωB97M-V": -14.8, "PBE0-D3(BJ)": -13.3, "r²SCAN-D4": -16.4, "LC-ωPBE-D3(BJ)": -11.8, "CCSD(T)": -16.4, "ωB97M-V in C-PCM": -20.5}, "energy_without_thermal_terms_by_ωB97M-V_kJ_per_mol": -86.1, "centre": "Si3", "centre's_charge": 2.01, "centre's_neighbours": [{"atoms": "Si3–C2", "group": "CH₂(N), which leaves", "length_ang": 1.858, "bond_order": 0.79, "charge": -0.6}, {"atoms": "Si3–F4", "group": "F", "length_ang": 1.589, "bond_order": 0.67, "charge": -0.56, "hydrogen_bonds_accepted": 0, "angle_from_the_leaving_atom": 111}, {"atoms": "Si3–F5", "group": "F", "length_ang": 1.598, "bond_order": 0.65, "charge": -0.57, "hydrogen_bonds_accepted": 0, "angle_from_the_leaving_atom": 109}, {"atoms": "Si3–F6", "group": "F", "length_ang": 1.587, "bond_order": 0.67, "charge": -0.56, "hydrogen_bonds_accepted": 0, "angle_from_the_leaving_atom": 117}]}, {"point": "saddle 1", "what": "Between the two ends of its descents, Si3–O7 forms and Si3–O10 forms.", "unstable_mode_per_cm": "92i", "that_mode_mostly_changes": ["Si3–O10"], "free_energy_at_25_C_kJ_per_mol": {"ωB97M-V": 0.3, "PBE0-D3(BJ)": 10.9, "r²SCAN-D4": 3.2, "LC-ωPBE-D3(BJ)": 3.4, "CCSD(T)": 4.2, "ωB97M-V in C-PCM": 2.4}, "energy_without_thermal_terms_by_ωB97M-V_kJ_per_mol": -76.5, "centre": "Si3", "centre's_charge": 1.93, "centre's_neighbours": [{"atoms": "Si3–C2", "group": "CH₂(N), which leaves", "length_ang": 1.893, "bond_order": 0.75, "charge": -0.57}, {"atoms": "Si3–F4", "group": "F", "length_ang": 1.654, "bond_order": 0.56, "charge": -0.62, "hydrogen_bonds_accepted": 0, "angle_from_the_leaving_atom": 96}, {"atoms": "Si3–F5", "group": "F", "length_ang": 1.625, "bond_order": 0.6, "charge": -0.6, "hydrogen_bonds_accepted": 0, "angle_from_the_leaving_atom": 108}, {"atoms": "Si3–F6", "group": "F", "length_ang": 1.623, "bond_order": 0.62, "charge": -0.58, "hydrogen_bonds_accepted": 0, "angle_from_the_leaving_atom": 145}, {"atoms": "Si3–O7", "group": "OH₂", "length_ang": 2.026, "bond_order": 0.32, "charge": -0.68, "hydrogen_bonds_accepted": 0, "angle_from_the_leaving_atom": 85}, {"atoms": "Si3–O10", "group": "OH₂", "length_ang": 2.671, "bond_order": 0.1, "charge": -0.78, "hydrogen_bonds_accepted": 1, "angle_from_the_leaving_atom": 74}], "other_imaginary_modes_counted_as_real_per_cm": ["47i"]}, {"point": "intermediate 1", "what": "an adduct", "molecules": "SiCH₉NO₂F₃⁺ + 2 H₂O", "free_energy_at_25_C_kJ_per_mol": {"ωB97M-V": -34.4, "PBE0-D3(BJ)": -24.2, "r²SCAN-D4": -35.3, "LC-ωPBE-D3(BJ)": -34.0, "CCSD(T)": -28.9, "ωB97M-V in C-PCM": -35.3}, "energy_without_thermal_terms_by_ωB97M-V_kJ_per_mol": -119.8, "centre": "Si3", "centre's_charge": 1.89, "centre's_neighbours": [{"atoms": "Si3–C2", "group": "CH₂(N), which leaves", "length_ang": 1.921, "bond_order": 0.68, "charge": -0.56}, {"atoms": "Si3–F4", "group": "F", "length_ang": 1.674, "bond_order": 0.54, "charge": -0.63, "hydrogen_bonds_accepted": 0, "angle_from_the_leaving_atom": 96}, {"atoms": "Si3–F5", "group": "F", "length_ang": 1.684, "bond_order": 0.51, "charge": -0.64, "hydrogen_bonds_accepted": 0, "angle_from_the_leaving_atom": 94}, {"atoms": "Si3–F6", "group": "F", "length_ang": 1.682, "bond_order": 0.52, "charge": -0.64, "hydrogen_bonds_accepted": 0, "angle_from_the_leaving_atom": 96}, {"atoms": "Si3–O7", "group": "OH₂", "length_ang": 1.934, "bond_order": 0.37, "charge": -0.71, "hydrogen_bonds_accepted": 0, "angle_from_the_leaving_atom": 89}, {"atoms": "Si3–O9", "group": "OH₂", "length_ang": 1.92, "bond_order": 0.4, "charge": -0.68, "hydrogen_bonds_accepted": 0, "angle_from_the_leaving_atom": 176}]}, {"point": "saddle 2", "what": "Between the two ends of its descents, Si3–C2 breaks and H18 moves from O8 to C2.", "unstable_mode_per_cm": "1476i", "that_mode_mostly_changes": ["C2–H18", "O8–H18"], "free_energy_at_25_C_kJ_per_mol": {"ωB97M-V": 84.4, "PBE0-D3(BJ)": 85.0, "r²SCAN-D4": 68.6, "LC-ωPBE-D3(BJ)": 82.9, "CCSD(T)": 95.8, "ωB97M-V in C-PCM": 85.9}, "energy_without_thermal_terms_by_ωB97M-V_kJ_per_mol": 11.7, "centre": "Si3", "centre's_charge": 1.98, "centre's_neighbours": [{"atoms": "Si3–C2", "group": "CH₂(N), which leaves", "length_ang": 2.315, "bond_order": 0.28, "charge": -0.58}, {"atoms": "Si3–F4", "group": "F", "length_ang": 1.662, "bond_order": 0.54, "charge": -0.62, "hydrogen_bonds_accepted": 0, "angle_from_the_leaving_atom": 85}, {"atoms": "Si3–F5", "group": "F", "length_ang": 1.643, "bond_order": 0.58, "charge": -0.61, "hydrogen_bonds_accepted": 0, "angle_from_the_leaving_atom": 173}, {"atoms": "Si3–F6", "group": "F", "length_ang": 1.662, "bond_order": 0.54, "charge": -0.63, "hydrogen_bonds_accepted": 0, "angle_from_the_leaving_atom": 86}, {"atoms": "Si3–O8", "group": "OH₂", "length_ang": 1.82, "bond_order": 0.46, "charge": -0.78, "hydrogen_bonds_accepted": 0, "angle_from_the_leaving_atom": 76}, {"atoms": "Si3–O10", "group": "OH₂", "length_ang": 1.787, "bond_order": 0.5, "charge": -0.71, "hydrogen_bonds_accepted": 0, "angle_from_the_leaving_atom": 90}], "other_changing_bonds": [{"atoms": "C2–H18", "length_ang": 1.458, "bond_order": 0.34}, {"atoms": "O8–H18", "length_ang": 1.187, "bond_order": 0.43}]}, {"point": "the products' complex", "molecules": "SiH₃O₂F₃ + CH₆N⁺ + 2 H₂O", "free_energy_at_25_C_kJ_per_mol": {"ωB97M-V": -138.7, "PBE0-D3(BJ)": -131.8, "r²SCAN-D4": -146.0, "LC-ωPBE-D3(BJ)": -138.5, "CCSD(T)": -139.6, "ωB97M-V in C-PCM": -138.1}, "energy_without_thermal_terms_by_ωB97M-V_kJ_per_mol": -213.3, "centre": "Si3", "centre's_charge": 2.03, "centre's_neighbours": [{"atoms": "Si3–C2", "group": "CH₃(N), which leaves", "length_ang": 4.279, "bond_order": 0, "charge": -0.31}, {"atoms": "Si3–F4", "group": "F", "length_ang": 1.681, "bond_order": 0.53, "charge": -0.64, "hydrogen_bonds_accepted": 0}, {"atoms": "Si3–F5", "group": "F", "length_ang": 1.631, "bond_order": 0.6, "charge": -0.6, "hydrogen_bonds_accepted": 0}, {"atoms": "Si3–F6", "group": "F", "length_ang": 1.689, "bond_order": 0.5, "charge": -0.63, "hydrogen_bonds_accepted": 1}, {"atoms": "Si3–O8", "group": "OH", "length_ang": 1.652, "bond_order": 0.74, "charge": -0.92, "hydrogen_bonds_accepted": 0}, {"atoms": "Si3–O10", "group": "OH₂", "length_ang": 1.731, "bond_order": 0.55, "charge": -0.72, "hydrogen_bonds_accepted": 0}]}], "barrier": {"at_25_C_kJ_per_mol": {"ωB97M-V": 124.5, "PBE0-D3(BJ)": 124.9, "r²SCAN-D4": 115.9, "LC-ωPBE-D3(BJ)": 126.8, "CCSD(T)": 133.5, "ωB97M-V in C-PCM": 127.3}, "range_over_the_methods_kJ_per_mol": 17.6, "that_range_as_percent_of_ωB97M-V's_barrier": 14, "by_ωB97M-V_it_runs": "from intermediate 3, a side well that is reached more easily than that top, to saddle 2", "its_parts_by_ωB97M-V_kJ_per_mol": {"energy_in_a_vacuum": 123.9, "the_continuum": 2.0, "zero_point_energy": -6.3, "thermal_enthalpy": -3.4, "minus_T_times_entropy": 8.3}, "the_same_rise_by_the_structures'_B3LYP-D4_kJ_per_mol": 146.9, "the_same_rise_in_repeats_kJ_per_mol": {"ωB97M-V/def2-QZVPPD": 126.0, "ωB97M-V by Psi4": 124.5}}, "rates": [{"celsius": 25, "barrier_by_ωB97M-V_kJ_per_mol": 124.5, "log10_of_the_rate_per_second_with_1_mol_per_L_of_etchant": {"ωB97M-V": -9.0, "PBE0-D3(BJ)": -9.1, "r²SCAN-D4": -7.5, "LC-ωPBE-D3(BJ)": -9.4, "CCSD(T)": -10.6, "ωB97M-V in C-PCM": -9.5}, "log10_of_the_dilute_rate_constant_from_the_separate_reactants_by_ωB97M-V_L_per_mol_s": -2.0}, {"celsius": 80, "barrier_by_ωB97M-V_kJ_per_mol": 125.6, "log10_of_the_rate_per_second_with_1_mol_per_L_of_etchant": {"ωB97M-V": -5.7, "PBE0-D3(BJ)": -5.8, "r²SCAN-D4": -4.4, "LC-ωPBE-D3(BJ)": -6.1, "CCSD(T)": -7.0, "ωB97M-V in C-PCM": -6.1}}, {"celsius": 160, "barrier_by_ωB97M-V_kJ_per_mol": 127.3, "log10_of_the_rate_per_second_with_1_mol_per_L_of_etchant": {"ωB97M-V": -2.4, "PBE0-D3(BJ)": -2.4, "r²SCAN-D4": -1.4, "LC-ωPBE-D3(BJ)": -2.7, "CCSD(T)": -3.5, "ωB97M-V in C-PCM": -2.7}}], "another_path": {"mechanism": "associative: the centre takes a new group, and the bond breaks afterwards", "points": ["the reactants' complex", {"point": "saddle 3", "what": "Between the two ends of its descents, Si3–O9 forms and H21 moves from O9 to N1.", "unstable_mode_per_cm": "153i", "that_mode_mostly_changes": ["Si3–O9"], "free_energy_at_25_C_kJ_per_mol": {"ωB97M-V": 51.5, "PBE0-D3(BJ)": 45.5, "r²SCAN-D4": 40.6, "LC-ωPBE-D3(BJ)": 50.6, "CCSD(T)": 59.1, "ωB97M-V in C-PCM": 53.4}, "energy_without_thermal_terms_by_ωB97M-V_kJ_per_mol": -16.0, "centre": "Si3", "centre's_charge": 1.95, "centre's_neighbours": [{"atoms": "Si3–C2", "group": "CH₂(N), which leaves", "length_ang": 1.873, "bond_order": 0.8, "charge": -0.59}, {"atoms": "Si3–F4", "group": "F", "length_ang": 1.609, "bond_order": 0.64, "charge": -0.57, "hydrogen_bonds_accepted": 0, "angle_from_the_leaving_atom": 122}, {"atoms": "Si3–F5", "group": "F", "length_ang": 1.636, "bond_order": 0.59, "charge": -0.6, "hydrogen_bonds_accepted": 0, "angle_from_the_leaving_atom": 99}, {"atoms": "Si3–F6", "group": "F", "length_ang": 1.619, "bond_order": 0.62, "charge": -0.56, "hydrogen_bonds_accepted": 1, "angle_from_the_leaving_atom": 121}, {"atoms": "Si3–O9", "group": "OH₂", "length_ang": 2.251, "bond_order": 0.23, "charge": -0.72, "hydrogen_bonds_accepted": 1, "angle_from_the_leaving_atom": 83}], "other_changing_bonds": [{"atoms": "N1–H21", "length_ang": 1.582, "bond_order": 0.21}, {"atoms": "O9–H21", "length_ang": 1.04, "bond_order": 0.63}]}, {"point": "intermediate 2", "what": "an adduct", "molecules": "SiCH₆NOF₃ + H₃O⁺ + 2 H₂O", "free_energy_at_25_C_kJ_per_mol": {"ωB97M-V": -37.6, "PBE0-D3(BJ)": -38.7, "r²SCAN-D4": -45.0, "LC-ωPBE-D3(BJ)": -40.3, "CCSD(T)": -33.2, "ωB97M-V in C-PCM": -32.9}, "energy_without_thermal_terms_by_ωB97M-V_kJ_per_mol": -122.5, "centre": "Si3", "centre's_charge": 1.93, "centre's_neighbours": [{"atoms": "Si3–C2", "group": "CH₂(N), which leaves", "length_ang": 1.894, "bond_order": 0.71, "charge": -0.6}, {"atoms": "Si3–F4", "group": "F", "length_ang": 1.73, "bond_order": 0.47, "charge": -0.63, "hydrogen_bonds_accepted": 1, "angle_from_the_leaving_atom": 92}, {"atoms": "Si3–F5", "group": "F", "length_ang": 1.704, "bond_order": 0.5, "charge": -0.65, "hydrogen_bonds_accepted": 0, "angle_from_the_leaving_atom": 90}, {"atoms": "Si3–F6", "group": "F", "length_ang": 1.641, "bond_order": 0.61, "charge": -0.6, "hydrogen_bonds_accepted": 0, "angle_from_the_leaving_atom": 120}, {"atoms": "Si3–O10", "group": "OH", "length_ang": 1.687, "bond_order": 0.67, "charge": -0.85, "hydrogen_bonds_accepted": 1, "angle_from_the_leaving_atom": 122}]}, {"point": "saddle 4", "what": "Between the two ends of its descents, Si3–C2 breaks and H16 moves from O7 to C2.", "unstable_mode_per_cm": "1108i", "that_mode_mostly_changes": ["C2–H16", "O7–H16"], "free_energy_at_25_C_kJ_per_mol": {"ωB97M-V": 90.6, "PBE0-D3(BJ)": 91.1, "r²SCAN-D4": 75.2, "LC-ωPBE-D3(BJ)": 94.8, "CCSD(T)": 99.2, "ωB97M-V in C-PCM": 91.8}, "energy_without_thermal_terms_by_ωB97M-V_kJ_per_mol": 22.7, "centre": "Si3", "centre's_charge": 2.03, "centre's_neighbours": [{"atoms": "Si3–C2", "group": "CH₂(N), which leaves", "length_ang": 2.469, "bond_order": 0.25, "charge": -0.59}, {"atoms": "Si3–F4", "group": "F", "length_ang": 1.607, "bond_order": 0.63, "charge": -0.58, "hydrogen_bonds_accepted": 0, "angle_from_the_leaving_atom": 81}, {"atoms": "Si3–F5", "group": "F", "length_ang": 1.638, "bond_order": 0.59, "charge": -0.6, "hydrogen_bonds_accepted": 0, "angle_from_the_leaving_atom": 178}, {"atoms": "Si3–F6", "group": "F", "length_ang": 1.61, "bond_order": 0.62, "charge": -0.58, "hydrogen_bonds_accepted": 0, "angle_from_the_leaving_atom": 85}, {"atoms": "Si3–O8", "group": "OH", "length_ang": 1.629, "bond_order": 0.78, "charge": -0.9, "hydrogen_bonds_accepted": 0, "angle_from_the_leaving_atom": 82}], "other_changing_bonds": [{"atoms": "C2–H16", "length_ang": 1.484, "bond_order": 0.36}, {"atoms": "O7–H16", "length_ang": 1.182, "bond_order": 0.46}]}, "the products' complex"], "barrier_at_25_C_kJ_per_mol": {"ωB97M-V": 130.7, "PBE0-D3(BJ)": 131.0, "r²SCAN-D4": 122.5, "LC-ωPBE-D3(BJ)": 138.8, "CCSD(T)": 136.9, "ωB97M-V in C-PCM": 133.2}}, "other_minima": [{"point": "intermediate 3", "what": "an adduct", "molecules": "SiCH₇NOF₃⁺ + 3 H₂O", "free_energy_at_25_C_kJ_per_mol": {"ωB97M-V": -40.1, "PBE0-D3(BJ)": -39.9, "r²SCAN-D4": -47.3, "LC-ωPBE-D3(BJ)": -43.9, "CCSD(T)": -37.7, "ωB97M-V in C-PCM": -41.4}, "energy_without_thermal_terms_by_ωB97M-V_kJ_per_mol": -114.2, "centre": "Si3", "centre's_charge": 1.95, "centre's_neighbours": [{"atoms": "Si3–C2", "group": "CH₂(N), which leaves", "length_ang": 1.888, "bond_order": 0.72, "charge": -0.6}, {"atoms": "Si3–F4", "group": "F", "length_ang": 1.694, "bond_order": 0.51, "charge": -0.65, "hydrogen_bonds_accepted": 0, "angle_from_the_leaving_atom": 94}, {"atoms": "Si3–F5", "group": "F", "length_ang": 1.688, "bond_order": 0.51, "charge": -0.64, "hydrogen_bonds_accepted": 0, "angle_from_the_leaving_atom": 91}, {"atoms": "Si3–F6", "group": "F", "length_ang": 1.637, "bond_order": 0.62, "charge": -0.59, "hydrogen_bonds_accepted": 0, "angle_from_the_leaving_atom": 121}, {"atoms": "Si3–O9", "group": "OH₂", "length_ang": 1.728, "bond_order": 0.57, "charge": -0.73, "hydrogen_bonds_accepted": 0, "angle_from_the_leaving_atom": 121}], "imaginary_modes_counted_as_real_per_cm": ["55i"]}], "net_reaction": {"about": "That bond's reaction with the neutral reagent, between separate molecules in the continuum with no explicit water, each at 1 mol/L but for water, which is pure. Against eight measured equilibria, ωB97M-V's net reactions are 28 kJ/mol (109%) too favourable for the four in which HF replaces a borate's OH, and 6 (47%) off on average for the rest.", "smiles": "NC[Si](F)(F)F + O >> CN + O[Si](F)(F)F", "free_energy_at_25_C_kJ_per_mol": {"ωB97M-V": -104.3, "PBE0-D3(BJ)": -99.7, "r²SCAN-D4": -109.8, "LC-ωPBE-D3(BJ)": -99.3, "CCSD(T)": -108.5, "ωB97M-V in C-PCM": -106.3}, "energy_without_thermal_terms_by_ωB97M-V_kJ_per_mol": -94.0}, "other_saddles_or_held_points": {"about": "These are the structures' own B3LYP-D4 energies, with no thermal terms, above the reactants' complex. None is on the paths above.", "list": [{"between": ["the reactants' complex", "intermediate 3"], "is_a_saddle": false, "energy_kJ_per_mol": 2.3, "changing_bonds_ang": ["Si–O 3.37"]}, {"between": ["the products' complex", "intermediate 3"], "is_a_saddle": true, "energy_kJ_per_mol": 130.9, "changing_bonds_ang": ["C–Si 2.39", "C–H 1.50"]}]}, "starts_in_the_search": 9217, "series": ["SiF₃ bound to an organic group, in which what changes is the group that leaves", "SiF₃–CH₂NH₂ with each etchant"], "structures_ang": {"the separate cluster": ["N 1.135 0.124 1.022", "C -0.263 0.275 0.592", "Si -0.442 -0.166 -1.182", "F 0.353 0.814 -2.162", "F -1.962 -0.135 -1.673", "F 0.101 -1.630 -1.522", "H 1.262 0.545 1.944", "H 1.379 -0.863 1.120", "H -0.560 1.335 0.673", "H -1.003 -0.297 1.188"], "the reactants' complex": ["N 0.726 -1.392 0.080", "C 0.737 -0.988 -1.349", "Si -0.653 0.115 -1.900", "F -0.225 0.983 -3.160", "F -1.865 -0.780 -2.432", "F -1.310 1.054 -0.801", "O 1.030 0.966 1.584", "O 1.305 2.088 -0.874", "O -1.539 0.383 2.465", "O -1.935 -1.703 0.742", "H 0.954 -0.588 0.712", "H 1.419 -2.130 0.251", "H 0.682 -1.898 -1.967", "H 1.694 -0.497 -1.570", "H 1.195 1.519 0.780", "H -0.647 0.689 2.179", "H -2.124 1.143 2.325", "H -0.219 -1.743 0.377", "H 0.962 2.982 -1.030", "H 1.755 1.152 2.200", "H 2.200 2.098 -1.249", "H -1.906 -0.971 1.410", "H -2.237 -2.485 1.227"], "saddle 1": ["N -0.987 1.017 -1.817", "C 0.012 -0.012 -1.414", "Si 1.586 0.733 -0.670", "F 1.440 2.215 -1.390", "F 2.844 0.200 -1.550", "F 2.271 1.319 0.679", "O 1.664 -0.977 0.413", "O -0.997 -0.253 2.589", "O -1.366 -2.564 1.120", "O -0.443 1.684 0.784", "H -0.623 1.661 -2.530", "H -1.233 1.575 -0.979", "H -0.494 -0.696 -0.724", "H 0.294 -0.582 -2.311", "H -1.843 0.589 -2.193", "H 2.458 -1.096 0.963", "H -1.157 -1.083 2.078", "H -0.667 1.016 1.483", "H -1.842 -2.378 0.295", "H -1.804 -0.115 3.108", "H 1.499 -1.833 -0.022", "H -0.117 2.462 1.259", "H -0.497 -2.884 0.829"], "intermediate 1": ["N 1.110 1.558 -2.014", "C 0.694 2.285 -0.770", "Si -0.235 1.157 0.477", "F -1.508 2.207 0.757", "F -1.056 0.294 -0.713", "F 0.617 1.666 1.834", "O 1.155 -0.172 0.272", "O -1.959 -2.416 0.808", "O -1.072 -0.075 1.688", "O 0.497 -2.556 -0.449", "H 1.732 0.771 -1.786", "H 0.300 1.162 -2.507", "H 1.610 2.706 -0.335", "H 0.059 3.120 -1.096", "H 1.608 2.164 -2.678", "H 0.920 -1.130 0.000", "H 1.804 -0.211 0.993", "H -2.741 -2.372 0.232", "H -2.192 -3.044 1.511", "H -1.420 -0.953 1.349", "H -0.604 -0.239 2.523", "H 1.064 -3.250 -0.077", "H -0.382 -2.673 -0.021"], "saddle 2": ["N -2.063 0.491 -0.600", "C -1.385 -0.675 0.046", "Si 0.355 -0.023 1.428", "F 0.822 -1.616 1.351", "F 1.484 0.382 2.551", "F -0.277 1.508 1.295", "O 2.650 -1.477 -1.293", "O -0.987 -0.425 2.589", "O 0.214 1.976 -1.685", "O 1.357 0.330 -0.009", "H -1.373 1.155 -0.998", "H -2.641 1.014 0.069", "H -2.159 -1.445 0.214", "H -0.704 -1.116 -0.691", "H -0.888 -1.266 3.071", "H 3.609 -1.374 -1.173", "H 2.455 -2.377 -0.983", "H -1.418 -0.630 1.503", "H 0.338 2.924 -1.517", "H 0.419 1.849 -2.626", "H -2.681 0.205 -1.371", "H 1.012 1.002 -0.679", "H 1.863 -0.415 -0.493"], "the products' complex": ["N -2.283 0.772 -0.547", "C -2.535 -0.681 -0.720", "Si 0.779 0.097 1.873", "F 1.979 -1.043 2.166", "F 1.483 1.141 2.909", "F -0.341 1.283 1.433", "O 3.170 -1.252 -0.808", "O -0.446 -0.888 2.379", "O 0.258 1.434 -1.724", "O 1.318 0.119 0.228", "H -1.527 1.102 -1.179", "H -1.948 0.989 0.405", "H -3.302 -0.998 -0.004", "H -2.877 -0.861 -1.747", "H -0.163 -1.755 2.705", "H 4.050 -1.003 -0.479", "H 3.093 -2.203 -0.625", "H -1.600 -1.222 -0.534", "H 0.505 2.373 -1.769", "H 0.524 1.055 -2.578", "H -3.125 1.331 -0.727", "H 0.898 0.679 -0.514", "H 2.091 -0.467 -0.141"], "saddle 3": ["N 1.584 1.602 2.167", "C 2.053 0.240 1.857", "Si 0.732 -0.985 1.344", "F -0.581 -1.233 2.240", "F 1.510 -2.380 1.693", "F 0.470 -1.323 -0.217", "O -0.385 1.391 -1.905", "O -1.643 -2.388 -1.811", "O -0.374 0.885 0.751", "O -2.008 -0.156 -2.965", "H 1.318 1.680 3.151", "H 2.318 2.292 2.002", "H 2.746 0.283 0.999", "H 2.622 -0.219 2.683", "H -0.385 1.253 -0.919", "H -0.608 2.325 -2.047", "H -1.333 0.538 -2.503", "H -1.375 -3.090 -2.426", "H -0.877 -2.248 -1.224", "H -1.257 0.978 1.144", "H 0.272 1.498 1.288", "H -2.920 0.139 -2.788", "H -1.880 -1.083 -2.514"], "intermediate 2": ["N 1.608 0.308 1.244", "C 1.474 1.478 0.324", "Si -0.272 1.863 -0.302", "F -0.990 0.828 0.883", "F 0.384 2.922 -1.465", "F -1.115 3.113 0.346", "O 1.199 -2.114 -0.294", "O -2.506 -1.445 0.983", "O -1.195 -1.617 -1.200", "O -1.008 0.929 -1.498", "H 2.552 0.253 1.647", "H 0.943 0.359 2.025", "H 1.858 2.363 0.854", "H 2.144 1.299 -0.527", "H 1.436 -0.591 0.748", "H 1.880 -2.194 -0.983", "H 1.267 -2.931 0.228", "H -2.153 -0.545 1.143", "H -1.793 -1.669 -0.362", "H -1.137 -0.615 -1.398", "H -0.265 -1.884 -0.893", "H -0.842 1.227 -2.405", "H -3.467 -1.340 0.901"], "saddle 4": ["N -0.773 2.077 0.429", "C 0.517 1.376 0.750", "Si 1.455 0.335 -1.283", "F 1.712 1.877 -1.655", "F 2.089 -0.306 -2.650", "F -0.072 -0.060 -1.611", "O -0.273 -1.103 1.076", "O 2.405 -0.410 -0.190", "O 0.361 -3.131 -0.478", "O -2.731 -0.089 0.810", "H -1.579 1.434 0.553", "H -0.806 2.408 -0.542", "H 0.513 1.209 1.840", "H 1.333 2.090 0.593", "H -1.249 -0.920 0.993", "H 0.225 -0.080 0.759", "H -0.041 -1.866 0.460", "H 3.088 -1.001 -0.552", "H -0.943 2.898 1.024", "H 1.324 -3.231 -0.552", "H 0.051 -3.041 -1.393", "H -3.335 -0.108 1.570", "H -3.270 -0.356 0.048"], "intermediate 3": ["N -2.336 -0.740 -0.191", "C -1.603 -0.386 1.060", "Si 0.171 -1.019 1.195", "F 0.100 -1.865 -0.271", "F 0.395 -0.154 2.628", "F 0.505 -2.416 1.977", "O -0.993 0.374 -2.479", "O 1.686 0.058 -1.976", "O 1.479 -0.119 0.513", "O 2.706 1.827 1.621", "H -2.396 -1.757 -0.326", "H -1.871 -0.345 -1.039", "H -1.600 0.711 1.136", "H -2.190 -0.760 1.912", "H -1.251 1.301 -2.612", "H -1.277 -0.080 -3.289", "H 1.617 -0.058 -0.530", "H 2.178 0.851 -2.242", "H 0.748 0.217 -2.252", "H 1.942 0.656 1.002", "H 2.102 2.529 1.916", "H -3.298 -0.381 -0.174", "H 3.183 1.557 2.422"]}, "run_times": ["search by a learned potential (OrbMol-v2) plus a model of solvation, 3 runs (13 to 23 atoms): 116 to 1,274 s each on 16 vCPUs (AMD EPYC, Intel Xeon).", "convergence of saddles, with the descents to their ends, by B3LYP-D4 in C-PCM water, in PySCF, 6 runs (23 atoms): 164 to 820 s each on 8 vCPUs (AMD EPYC, Intel Xeon).", "relaxation of the lowest candidates by B3LYP-D4 in C-PCM water, in PySCF, 6 runs (23 atoms): 215 to 384 s each on 8 vCPUs (AMD EPYC, Intel Xeon).", "vibrations by B3LYP-D4 in C-PCM water, in PySCF, 10 runs (23 atoms): 403 to 1,512 s each on 16 vCPUs (AMD EPYC, Intel Xeon).", "def2-TZVPD single points in PySCF, in four functionals in SMD water, and in ωB97M-V also in C-PCM and a vacuum, 16 runs (3 to 23 atoms): 18 to 897 s each on 4 vCPUs (AMD EPYC, Intel Xeon).", "search by a learned potential (OrbMol-v2) plus a model of solvation, 4 runs (3 to 10 atoms): 10 to 93 s each on 4 vCPUs (AMD EPYC).", "relaxation of the lowest candidates by B3LYP-D4 in C-PCM water, in PySCF, 5 runs (3 to 13 atoms): 12 to 107 s each on 4 vCPUs (AMD EPYC).", "vibrations by B3LYP-D4 in C-PCM water, in PySCF, 5 runs (3 to 13 atoms): 7 to 149 s each on 4 vCPUs (AMD EPYC, Intel Xeon).", "ωB97M-V/def2-QZVPPD single point in SMD water, in PySCF, 9 runs (23 atoms): 235 to 498 s each on 8 vCPUs (AMD EPYC, Intel Xeon).", "ωB97M-V/def2-QZVPPD single point in SMD water, in PySCF, 2 runs (10 to 13 atoms): 68 to 79 s each on 4 vCPUs (Intel Xeon)."]}